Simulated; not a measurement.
{"subject": "a clean grain boundary", "material": "Cu (fcc)", "boundary": "Σ73 (661)[1-10] symmetric tilt boundary", "method": "Plane-wave PAW DFT in our DFT code, at 0 K, without vibrations or spin–orbit coupling. The cell is a periodic bicrystal of 170 atoms, with two equivalent boundaries about 18 Å apart. r²SCAN relaxed its atoms (to 0.01 eV/Å, from a shaken start in place of the program's test for saddles) and its third vector, with the other two held at r²SCAN's bulk lattice. The boundary's energy is the bicrystal's excess over the perfect crystal, on the same k-points in the plane. The work of separation is the energy to part one boundary into two faces in the same repeat, so it has no plastic work and no larger reconstruction. The faces are as the cut leaves them, and may keep part of the boundary. r²SCAN relaxed the faces on a coarser mesh, and their energy is on the bicrystal's. The values in PBEsol and RPBE are single points on r²SCAN's structures, scaled evenly to each method's own bulk volume. The bicrystal's mesh has 60 k-points, a Gaussian smearing of 0.15 eV is extrapolated to none, and the smooth cutoff's middle is 450 eV in r²SCAN, 450 eV in PBEsol and 450 eV in RPBE. The search for lower electronic states was on for these energies.", "search": "Potentials only proposed the structures. 11,218 trials, many with annealing, varied the grains' slide and the boundary's number of atoms, in one coincidence cell alone. Most ran on the learned potential NEP89, and the learned potential PET-MAD ranked the best. The first two searches, which were independent, ended on the same energy. r²SCAN relaxed 3 candidates, and this is the lowest that ended soundly, or the simplest within 0.003 J/m² plus 0.7% of it. The cut is the weakest that the potential found among 107 flat and wavy ones, with the two weakest compared in r²SCAN.", "lab_check": "This sort missed its lab check, of clean boundaries in metals. The median of three of our higher-energy boundaries stood for a polycrystal. The energies were measured hot, and ours are at 0 K. Works of separation are unchecked.", "our_tests": "These are of samples from all our crystals. Of 62 boundaries searched again, about three times as long and from other seeds, 4 fell by 3 to 5% in energy and no other by over 1%. In 30, grains 1.7 times as thick changed the energy by 1.3% on average (at most 6.5%), and the excess volume by 0.03 Å (10% of its mean). Relaxing 13 again, with no symmetry and the program's own tolerances and test for saddles, left 12 within 0.5%, while one grain of the other transformed. On six, VASP's r²SCAN was within 3% of our DFT code's in the work of separation, and in the energy within 4%, or 0.003 J/m² for a twin of 0.02.", "geometry": {"relation": "The upper grain is the lower one turned by 180° about the boundary's normal.", "disorientation_deg": 13.4, "lower_grain's_directions": {"x": "[1-10]", "y": "[1 1 -12]"}, "r²SCAN_lattice_constants_A": [3.576, 3.576, 3.576], "in_series": ["symmetric tilt about [1-10], at 166.6° (the tilt angle, which is 0° on (001))"]}, "boundary_energy_J_m2": {"r²SCAN": 0.697, "PBEsol": 0.726, "RPBE": 0.56}, "work_of_separation_J_m2": {"r²SCAN": 3.02, "PBEsol": 3.18, "RPBE": 2.12}, "agreement": "The methods agree on the sign of the boundary's energy, and span 24% of r²SCAN's value. The methods agree on the sign of the work of separation, and span 35% of r²SCAN's value.", "r²SCAN_plain_faces": {"about": "r²SCAN relaxed the perfect crystal's slab, 14 Å thick or more and in its smallest repeat, at the flat cut on this plane that the potential found weakest. Where the grains' planes differ, it's the mean of their two slabs. The work to those faces is the work of that cleaving less the boundary's energy.", "work_of_cleaving_the_perfect_crystal_J_m2": 3.65, "work_of_separation_to_those_faces_J_m2": 2.95}, "r²SCAN_form": {"about": "A bond joins atoms within 3.05 Å. An atom is disturbed if its nearest shells, of twelve or more atoms, lie, as a root mean square, over a tenth of the shortest bond from their places in either grain. A hole's radius is the distance from its middle to the nearest nucleus. Counts are for one boundary.", "excess_volume_A3_per_A2": 0.21, "repeat_in_coincidence_cells": 1, "repeat's_area_A2": 54.6, "the_boundary's_plane_is": "a mirror", "disturbed_atoms_per_nm2": 64.1, "net_bonds_missing_per_nm2": 14.6, "bonds_cut_in_separation_per_nm2": 64.1, "shortest_distances_A": {"bicrystal": {"Cu–Cu": 2.37}, "bulk": {"Cu–Cu": 2.53}}, "roomiest_hole's_radius_A": {"bicrystal": 1.95, "bulk": 1.79}}, "r²SCAN_sites": {"about": "The 12 most disturbed of the boundary's unlike sites, and then the bulk's.", "columns": ["element", "height_over_the_boundary_A", "in_each_repeat", "bonds", "shortest_bond_A", "mean_bond_A", "voronoi_volume_A3", "bader_charge_e"], "rows": [["Cu", 3.4, 2, 10, 2.4, 2.5, 12.4, 0.01], ["Cu", 0.0, 1, 12, 2.53, 2.58, 12.3, 0.02], ["Cu", 0.0, 1, 12, 2.53, 2.57, 12.1, 0.02], ["Cu", 2.2, 2, 12, 2.48, 2.54, 11.5, 0.01], ["Cu", 1.19, 2, 11, 2.38, 2.52, 11.8, 0.0], ["Cu", 2.59, 2, 11, 2.4, 2.53, 12.0, -0.01], ["Cu", 0.0, 1, 11, 2.42, 2.46, 10.9, -0.04], ["Cu", 2.18, 2, 12, 2.49, 2.53, 11.4, -0.01], ["Cu", 1.26, 2, 12, 2.48, 2.54, 11.6, 0.0], ["Cu", 3.29, 2, 12, 2.48, 2.52, 11.2, -0.01], ["Cu", 4.33, 2, 12, 2.47, 2.52, 11.3, 0.0], ["Cu", 4.63, 2, 11, 2.53, 2.55, 12.5, 0.0], ["Cu", "bulk", null, 12, 2.53, 2.53, 11.4, 0.0]]}, "r²SCAN_other_forms": [{"repeat_in_coincidence_cells": 1, "boundary_energy_J_m2": 0.717, "excess_volume_A3_per_A2": 0.1}, {"repeat_in_coincidence_cells": 1, "boundary_energy_J_m2": 0.743, "excess_volume_A3_per_A2": 0.19}], "r²SCAN_structure": {"about": "The relaxed bicrystal, in Cartesian Å. One boundary lies at z = 18.00, and the other at about 0.", "cell": [[2.528, 0.0, 0.0], [0.0, 21.602, 0.0], [0.0, 0.0, 36.001]], "atoms": ["Cu 0.00 0.95 0.00", "Cu 1.26 5.12 0.00", "Cu 0.00 18.91 0.00", "Cu 0.00 9.34 0.00", "Cu 0.00 13.01 0.00", "Cu 0.00 16.41 0.00", "Cu 1.26 2.82 1.18", "Cu 0.00 7.04 1.19", "Cu 1.26 11.25 1.26", "Cu 1.26 20.77 1.28", "Cu 1.26 14.76 1.29", "Cu 1.26 17.39 1.82", "Cu 0.00 4.71 2.18", "Cu 1.26 8.95 2.20", "Cu 0.00 1.08 2.50", "Cu 0.00 13.08 2.59", "Cu 0.00 19.25 2.82", "Cu 0.00 15.63 3.24", "Cu 1.26 6.57 3.29", "Cu 0.00 10.82 3.40", "Cu 1.26 3.02 3.62", "Cu 1.26 21.09 3.93", "Cu 1.26 17.56 4.30", "Cu 0.00 8.43 4.33", "Cu 1.26 13.87 4.63", "Cu 0.00 4.91 4.71", "Cu 0.00 1.38 5.04", "Cu 0.00 19.46 5.37", "Cu 1.26 10.26 5.40", "Cu 0.00 15.85 5.71", "Cu 1.26 6.79 5.80", "Cu 0.00 12.26 6.14", "Cu 1.26 3.27 6.15", "Cu 1.26 21.35 6.47", "Cu 1.26 17.79 6.79", "Cu 0.00 8.67 6.86", "Cu 1.26 14.20 7.16", "Cu 0.00 5.16 7.24", "Cu 0.00 1.65 7.58", "Cu 1.26 10.65 7.78", "Cu 0.00 19.70 7.89", "Cu 0.00 16.15 8.22", "Cu 1.26 7.06 8.32", "Cu 0.00 12.60 8.67", "Cu 1.26 3.54 8.68", "Cu 1.26 0.00 9.00", "Cu 1.26 18.06 9.32", "Cu 0.00 9.00 9.33", "Cu 1.26 14.54 9.68", "Cu 0.00 5.46 9.78", "Cu 0.00 1.90 10.11", "Cu 1.26 10.96 10.22", "Cu 0.00 19.96 10.42", "Cu 0.00 16.44 10.76", "Cu 1.26 7.40 10.84", "Cu 0.00 12.94 11.14", "Cu 1.26 3.82 11.21", "Cu 1.26 0.25 11.53", "Cu 1.26 18.33 11.85", "Cu 0.00 9.34 11.86", "Cu 1.26 14.82 12.20", "Cu 0.00 5.75 12.29", "Cu 1.26 11.34 12.60", "Cu 0.00 2.14 12.63", "Cu 0.00 20.23 12.96", "Cu 0.00 16.70 13.29", "Cu 1.26 7.73 13.37", "Cu 0.00 13.17 13.68", "Cu 1.26 4.04 13.70", "Cu 1.26 0.51 14.07", "Cu 1.26 18.59 14.38", "Cu 0.00 10.78 14.60", "Cu 1.26 15.03 14.71", "Cu 0.00 5.98 14.76", "Cu 0.00 2.35 15.18", "Cu 0.00 8.52 15.41", "Cu 0.00 20.52 15.50", "Cu 1.26 12.65 15.80", "Cu 0.00 16.89 15.82", "Cu 1.26 4.21 16.18", "Cu 1.26 6.85 16.71", "Cu 1.26 0.83 16.72", "Cu 1.26 10.35 16.74", "Cu 0.00 14.56 16.81", "Cu 1.26 18.78 16.82", "Cu 0.00 8.59 18.00", "Cu 0.00 20.65 18.00", "Cu 1.26 16.48 18.00", "Cu 0.00 2.69 18.00", "Cu 0.00 12.26 18.00", "Cu 0.00 5.20 18.00", "Cu 1.26 18.78 19.18", "Cu 0.00 14.56 19.19", "Cu 1.26 10.35 19.26", "Cu 1.26 0.83 19.28", "Cu 1.26 6.85 19.29", "Cu 1.26 4.21 19.82", "Cu 0.00 16.89 20.18", "Cu 1.26 12.65 20.20", "Cu 0.00 20.52 20.50", "Cu 0.00 8.52 20.59", "Cu 0.00 2.35 20.82", "Cu 0.00 5.98 21.24", "Cu 1.26 15.03 21.29", "Cu 0.00 10.78 21.40", "Cu 1.26 18.59 21.62", "Cu 1.26 0.51 21.93", "Cu 1.26 4.04 22.30", "Cu 0.00 13.17 22.33", "Cu 1.26 7.73 22.63", "Cu 0.00 16.70 22.71", "Cu 0.00 20.23 23.04", "Cu 0.00 2.14 23.37", "Cu 1.26 11.34 23.40", "Cu 0.00 5.75 23.71", "Cu 1.26 14.82 23.80", "Cu 0.00 9.34 24.14", "Cu 1.26 18.33 24.15", "Cu 1.26 0.25 24.47", "Cu 1.26 3.82 24.79", "Cu 0.00 12.94 24.86", "Cu 1.26 7.40 25.16", "Cu 0.00 16.44 25.24", "Cu 0.00 19.96 25.58", "Cu 1.26 10.96 25.78", "Cu 0.00 1.90 25.89", "Cu 0.00 5.46 26.22", "Cu 1.26 14.54 26.32", "Cu 0.00 9.00 26.67", "Cu 1.26 18.06 26.68", "Cu 1.26 0.00 27.00", "Cu 1.26 3.54 27.32", "Cu 0.00 12.60 27.33", "Cu 1.26 7.06 27.68", "Cu 0.00 16.15 27.78", "Cu 0.00 19.70 28.11", "Cu 1.26 10.65 28.22", "Cu 0.00 1.65 28.42", "Cu 0.00 5.16 28.76", "Cu 1.26 14.20 28.84", "Cu 0.00 8.67 29.14", "Cu 1.26 17.79 29.21", "Cu 1.26 21.35 29.53", "Cu 1.26 3.27 29.85", "Cu 0.00 12.26 29.86", "Cu 1.26 6.79 30.20", "Cu 0.00 15.85 30.29", "Cu 1.26 10.26 30.60", "Cu 0.00 19.46 30.63", "Cu 0.00 1.38 30.96", "Cu 0.00 4.91 31.29", "Cu 1.26 13.87 31.37", "Cu 0.00 8.43 31.68", "Cu 1.26 17.56 31.70", "Cu 1.26 21.09 32.07", "Cu 1.26 3.02 32.38", "Cu 0.00 10.82 32.61", "Cu 1.26 6.57 32.71", "Cu 0.00 15.63 32.76", "Cu 0.00 19.25 33.18", "Cu 0.00 13.08 33.41", "Cu 0.00 1.08 33.50", "Cu 1.26 8.95 33.80", "Cu 0.00 4.71 33.82", "Cu 1.26 17.39 34.18", "Cu 1.26 14.76 34.71", "Cu 1.26 20.77 34.72", "Cu 1.26 11.25 34.74", "Cu 0.00 7.04 34.81", "Cu 1.26 2.82 34.82"]}, "run_times": ["search for the boundary's low forms, on the learned potential NEP89 (in LAMMPS) and the learned potential PET-MAD, 4 runs: 1,724 to 2,278 s each on 16 vCPUs (AMD EPYC, Intel Xeon).", "r²SCAN relaxation of the bulk, in our DFT code (1 atoms): 13 s on 16 vCPUs (AMD EPYC).", "r²SCAN relaxation of one form of the boundary, with single points of it and of the perfect crystal, in our DFT code, 3 runs (168 to 172 atoms): 275 to 549 s each on 32 vCPUs (AMD EPYC).", "r²SCAN single points of the bicrystal and the perfect crystal, in our DFT code, 3 runs (85 to 172 atoms): 83 to 136 s each on one H100.", "search for the weakest cut, on the learned potential PET-MAD (170 atoms): 148 s on 16 vCPUs (AMD EPYC).", "r²SCAN relaxation and single point of the cleaved cell, in our DFT code, 2 runs (170 atoms): 1,777 to 7,631 s each on 32 vCPUs (AMD EPYC, Intel Xeon).", "PBEsol relaxation of the bulk, in our DFT code (1 atoms): 12 s on 16 vCPUs (AMD EPYC).", "PBEsol single points of the bicrystal and the perfect crystal, in our DFT code (170 atoms): 35 s on one H100.", "PBEsol single point of the cleaved cell, in our DFT code (170 atoms): 1,959 s on 32 vCPUs (Intel Xeon).", "RPBE relaxation of the bulk, in our DFT code (1 atoms): 13 s on 16 vCPUs (AMD EPYC).", "RPBE single points of the bicrystal and the perfect crystal, in our DFT code (170 atoms): 64 s on one H100.", "RPBE single point of the cleaved cell, in our DFT code (170 atoms): 2,730 s on 32 vCPUs (Intel Xeon).", "search for the perfect crystal's weakest flat cut, on the learned potential PET-MAD (67 atoms): 33 s on 8 vCPUs (AMD EPYC).", "r²SCAN relaxation and single point of the cleaved cell, in our DFT code (67 atoms): 1,096 s on 16 vCPUs (Intel Xeon 6975P-C)."]}